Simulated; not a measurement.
{"series": "Responses to fields and strains: Fluorite oxides with 3 Si on cation sites, in a cell of 32 formula units, stress-free", "what_changes": "the host", "about": "These values are gathered from the members' own records, and the series may have further members that aren't given here. A pair of members is compared in the methods that have both. The methods disagree on it if two put it in opposite orders, each by more than any stated margin, and it's otherwise too close to tell if one is within that margin. Signs are counted likewise. A percentage is null where the mean size is within the margin. Agreement between methods doesn't show that they're right.", "quantities": [{"quantity": "the polar phase's mean static permittivity", "methods_and_checks": ["DFT, for one domain at 0 K, from structures that the learned potential PET-MAD proposed. Each functional has its own relaxations. Against measurements, the static permittivity of stress-free cells in r²SCAN+rVV10 had errors of −31 to +145% (8 values) in HfO2 and its alloys and −11 to +27% (6 values) in ZrO2 and its alloys."], "members": [{"member": "Hf0.5Zr0.5O2", "r²SCAN+rVV10": 30.9, "PBEsol": 29.3, "LDA": 25.6}, {"member": "HfO2", "note": "In r²SCAN+rVV10 the polar cell lies 28% of the way from the pure phase to the tetragonal phase, so its piezoelectric constants can be far from an undistorted one's. In r²SCAN+rVV10 and PBEsol the polar cell would deform if it were wholly free, so its permittivity is only that of a held cell.", "PBEsol": 29.0, "LDA": 27.3}, {"member": "ZrO2", "note": "No value in r²SCAN+rVV10. It relaxed to a structure nearer to the tetragonal phase."}]}, {"quantity": "the polar phase's e33, in C/m²", "methods_and_checks": ["DFT, for one domain at 0 K, from structures that the learned potential PET-MAD proposed. Each functional has its own relaxations. Signs are for an axis along the polarisation, as counted from the fluorite structure. This quantity wasn't checked against measurements in HfO2 or ZrO2."], "members": [{"member": "Hf0.5Zr0.5O2", "r²SCAN+rVV10": -3.33, "PBEsol": -2.7, "LDA": -1.87}, {"member": "HfO2", "note": "No value in r²SCAN+rVV10. It's unstable against some strain, so nothing that rests on its stiffness is given. In r²SCAN+rVV10 the polar cell lies 28% of the way from the pure phase to the tetragonal phase, so its piezoelectric constants can be far from an undistorted one's. In r²SCAN+rVV10 and PBEsol the polar cell would deform if it were wholly free.", "LDA": -2.25}, {"member": "ZrO2", "note": "No value in r²SCAN+rVV10. It relaxed to a structure nearer to the tetragonal phase."}]}, {"quantity": "the polar phase's d33 with its plane clamped, in pm/V", "methods_and_checks": ["DFT, for one domain at 0 K, from structures that the learned potential PET-MAD proposed. Each functional has its own relaxations. Signs are for an axis along the polarisation, as counted from the fluorite structure. This quantity wasn't checked against measurements in HfO2 or ZrO2."], "members": [{"member": "Hf0.5Zr0.5O2", "note": "Its own record lists a doubt. The polar phase's softest strain has a modulus of 40 GPa in r²SCAN+rVV10, 31 GPa in PBEsol and 66 GPa in LDA, so the constants d that involve it are uncertain.", "r²SCAN+rVV10": -11.51, "PBEsol": -12.16, "LDA": -4.91}, {"member": "HfO2", "note": "No value in r²SCAN+rVV10. It's unstable against some strain, so nothing that rests on its stiffness is given. In r²SCAN+rVV10 the polar cell lies 28% of the way from the pure phase to the tetragonal phase, so its piezoelectric constants can be far from an undistorted one's. In r²SCAN+rVV10 and PBEsol the polar cell would deform if it were wholly free. The polar phase's softest strain has a modulus of 19 GPa in LDA, so the constants d that involve it are uncertain.", "LDA": -8.65}, {"member": "ZrO2", "note": "No value in r²SCAN+rVV10. It relaxed to a structure nearer to the tetragonal phase."}]}, {"quantity": "the tetragonal phase's mean static permittivity", "methods_and_checks": ["DFT, for one domain at 0 K, from structures that the learned potential PET-MAD proposed. Each functional has its own relaxations. Against measurements, the static permittivity of stress-free cells in r²SCAN+rVV10 had errors of −31 to +145% (8 values) in HfO2 and its alloys and −11 to +27% (6 values) in ZrO2 and its alloys."], "members": [{"member": "Hf0.5Zr0.5O2", "note": "In every method the tetragonal cell has distorted with the cell's own period, and only 48 to 72% of the Hf and Zr that could have eight bonds keep them. That can halve its permittivity. In r²SCAN+rVV10 the tetragonal cell would deform if it were wholly free, so its permittivity is only that of a held cell. The other methods weren't tested for that.", "PBEsol": 50.6, "LDA": 38.3}, {"member": "HfO2", "note": "In every method the tetragonal cell has distorted with the cell's own period, and only 48 to 66% of the Hf and Zr that could have eight bonds keep them. That can halve its permittivity.", "r²SCAN+rVV10": 30.7, "r²SCAN": 30.8, "PBEsol": 31.8, "LDA": 34.1, "HSE06": 29.3}, {"member": "ZrO2", "note": "In r²SCAN+rVV10, r²SCAN, PBEsol and HSE06 the tetragonal cell has distorted with the cell's own period, and only 59 to 76% of the Hf and Zr that could have eight bonds keep them. That can halve its permittivity. The other methods are in a less distorted form. In r²SCAN+rVV10 the tetragonal cell would deform if it were wholly free, so its permittivity is only that of a held cell. The other methods weren't tested for that.", "PBEsol": 44.3, "LDA": 31.9, "HSE06": 34.7}]}, {"quantity": "the monoclinic phase's mean static permittivity", "methods_and_checks": ["DFT, for one domain at 0 K, from structures that the learned potential PET-MAD proposed. Each functional has its own relaxations. Against measurements, the static permittivity of stress-free cells in r²SCAN+rVV10 had errors of −31 to +145% (8 values) in HfO2 and its alloys and −11 to +27% (6 values) in ZrO2 and its alloys."], "members": [{"member": "Hf0.5Zr0.5O2", "note": "In every method the monoclinic cell lies 33 to 39% of the way from the pure phase to the tetragonal phase, so its permittivity can be far from an undistorted one's.", "r²SCAN+rVV10": 19.1, "r²SCAN": 19.4, "PBEsol": 19.8, "LDA": 18.8, "HSE06": 18.8}, {"member": "HfO2", "note": "In r²SCAN+rVV10, r²SCAN and HSE06 the monoclinic cell lies 27 to 36% of the way from the pure phase to the polar phase or the tetragonal phase, so its permittivity can be far from an undistorted one's.", "r²SCAN+rVV10": 18.4, "r²SCAN": 18.8, "PBEsol": 18.1, "LDA": 17.9, "HSE06": 18.0}, {"member": "ZrO2", "note": "No value in r²SCAN+rVV10. It distorted past our own limits for counting it as that phase."}], "agreement": {"margin": 0.2, "all methods": {"on_each_member's_sign": {"agree": 2, "disagree": 0}, "on_each_pair's_order": {"agree": 1, "disagree": 0}}, "r²SCAN against r²SCAN+rVV10": {"on_each_member's_sign": {"agree": 2, "disagree": 0}, "on_each_pair's_order": {"agree": 1, "disagree": 0}, "mean_difference": 0.35, "mean_absolute_difference_as_percent_of_the_mean_size": 1.9, "mean_absolute_difference_in_changes_between_members_as_percent_of_their_mean_size": 14.3}, "PBEsol against r²SCAN+rVV10": {"on_each_member's_sign": {"agree": 2, "disagree": 0}, "on_each_pair's_order": {"agree": 1, "disagree": 0}, "mean_difference": 0.2, "mean_absolute_difference_as_percent_of_the_mean_size": 2.7, "mean_absolute_difference_in_changes_between_members_as_percent_of_their_mean_size": 142.9}, "LDA against r²SCAN+rVV10": {"on_each_member's_sign": {"agree": 2, "disagree": 0}, "on_each_pair's_order": {"agree": 1, "disagree": 0}, "mean_difference": -0.4, "mean_absolute_difference_as_percent_of_the_mean_size": 2.1, "mean_absolute_difference_in_changes_between_members_as_percent_of_their_mean_size": 28.6}, "HSE06 against r²SCAN+rVV10": {"on_each_member's_sign": {"agree": 2, "disagree": 0}, "on_each_pair's_order": {"agree": 1, "disagree": 0}, "mean_difference": -0.35, "mean_absolute_difference_as_percent_of_the_mean_size": 1.9, "mean_absolute_difference_in_changes_between_members_as_percent_of_their_mean_size": 14.3}}}]}